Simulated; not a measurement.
{"formula": "Ti3GeO8", "space_group": "C222", "property": "point defect", "of": {"defect": "interstitial O"}, "method": {"name": "HSE06 supercell at one k-point, with the atoms held where r²SCAN left them after a search in PBEsol, and corrected for its size", "program": "VASP 6.6.1, with our DFT code for the band gap and the permittivities, and pydefect 0.10.1 for the correction", "known_error": "This sort of defect wasn't checked systematically, but donors' levels deeper than 0.1 eV were 0.3 eV from measured ones on average, and anion vacancies' 0.5 eV."}, "notes": ["Charges from +4 to −2 were calculated, in a supercell of 72 atoms whose images lie 9.6 Å apart. There, at one mean-value k-point, away from Γ, VASP relaxed 23 defect structures with PBEsol, and then, with r²SCAN, the best at each charge that the defect held. A relaxation stops, often at its first step in the second functional, once it is predicted to gain under 4 meV more in the first or 8 meV in the second, and that gain is counted. One that runs out of steps may have up to 50 meV left. The size correction (after Kumagai and Oba) uses a static permittivity of 21 to 34 by axis.", "VASP then ran HSE06 on six of the defect's structures and on the perfect cell, with the atoms held. Those are the states that were stable in r²SCAN or might become so, and the hybrid hasn't tested any other charge. The valence-band top is the perfect cell's highest level, moved by r²SCAN's step from its k-point to the true top, and the gap of 4.0 eV is HSE06's by our DFT code.", "Each charge's spin was chosen at a k-point that splits degenerate levels, and in PBEsol unless another came close there, so a higher one may be the true one. Only its likeliest places were calculated, so a lower one may have been missed. Only the nearest neighbours are listed, so longer bonds may be left out.", "The remaining notes are on the crystal's structure and ground state.", "The gap in r²SCAN is typically 20 to 30% too narrow, by our tests."], "caution": "Some of these results are doubtful; see the notes after them.", "values": {"host_band_gap_eV": 3.96, "stable_charges": [3, 2, 0, -2], "transition_levels": [{"charges": "+3/+2", "above_valence_band_eV": 0.55, "below_conduction_band_eV": 3.41}, {"charges": "+2/0", "above_valence_band_eV": 1.31, "below_conduction_band_eV": 2.65}, {"charges": "0/-2", "above_valence_band_eV": 2.9, "below_conduction_band_eV": 1.06}]}, "structure": {"cell": {"a": 5.296, "b": 9.565, "c": 5.297}, "sites": [["Ti", "2a", 0, 0, 0], ["Ti", "4k", 0.25, 0.25, 0.7498], ["Ge", "2c", 0.5, 0, 0.5], ["O", "4g", 0, 0.2047, 0], ["O", "4h", 0, 0.301, 0.5], ["O", "8l", 0.2472, 0.4593, 0.7456]], "relaxed_in": "r²SCAN", "starting_structure": "a calculated one from the Alexandria database"}, "ground_state": {"method": "r²SCAN", "program": "our DFT code", "energy_above_hull_meV_per_atom": 30, "magnetic_order": "none"}, "notes_on_the_results": {"notes": ["As the Fermi level rises through the gap, the defect's charge goes from +3 to +2, then 0, then −2. (+3/+2) lies 0.55 eV above the valence-band top and 3.41 eV below the conduction-band bottom. (+2/0) lies 1.31 eV above the valence-band top and 2.65 eV below the conduction-band bottom. It takes more than one electron at once (negative U), and there the charge +1 lies 0.44 eV higher. (0/−2) lies 2.90 eV above the valence-band top and 1.06 eV below the conduction-band bottom. It takes more than one electron at once (negative U), and there the charge −1 lies 0.41 eV higher.", "Counting from the valence-band top, the study from r²SCAN's energies, in the same gap, has (+3/+2) at 0.68 eV; (+2/0) at 1.19 eV; (0/−2) at 2.70 eV.", "At a charge of −2, it has 3 Ti at 1.88 to 2.29 Å and 1 O at 2.24 Å, and one O atom has moved 0.8 Å away from it. At a charge of 0, it has 1 O at 1.47 Å. At a charge of +2, it has 2 O at 1.49 Å. At a charge of +3, with one unpaired electron and 75% of the atoms' spin on three O, it has 2 O at 1.40 Å.", "At a charge of +3, HSE06 leaves a force of 1.9 eV/Å, net of any in the perfect cell, on an atom, so that state might gain up to some tenths of an eV by relaxing.", "Not every starting structure settled in the search for a distortion that traps a hole at a charge of −2, so a lower state at a charge of −1 may have been missed.", "In the study in r²SCAN, the last hole at a charge of +3 is bound hardly more deeply, if at all, than one that traps itself in the perfect crystal, which gains 0.54 eV with its self-interaction avoided. So it may belong or pass to the host, and that charge may not be stable. In such a compound of Ti, HSE06's gap may be too wide as well as too narrow, and the levels' depths err with it."]}, "run_times": {"this_property": ["Our DFT code, r²SCAN single point (12 atoms, 72 k-points): 13 s on 4 vCPUs (Intel Xeon Platinum 8259CL).", "Our DFT code, HSE06 single point with band energies (12 atoms, 90 k-points, bands at 4 k-points): 68 s on 16 vCPUs (AMD EPYC).", "Our DFT code, r²SCAN single point with band energies (12 atoms, 162 k-points, bands at 4 k-points): 10 s on 4 vCPUs (AMD EPYC 9R45).", "Our DFT code, r²SCAN DFPT Γ-point phonons, permittivity and Born charges with their ground state (12 atoms, 5×5×5 k-mesh, further k-points of its own for the field's response): 3.0 min on 4 vCPUs (Intel Xeon Platinum 8488C).", "pydefect, finite-size charge corrections, 37 runs: 2 to 5 s each on 4 vCPUs, summing to 94 s.", "Its runs, timed or not, include those on the perfect crystal, and the semilocal search for the defect's structures."]}}